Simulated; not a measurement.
{"reaction": "[MoO₄]²⁻ + C₂H₄O₂ ⇌ [MoO₃(C₂H₃O₂)(OH)]²⁻", "what": "Exchange of hydroxide, oxide or water for C₂H₄O₂, to give Mo(VI) with 1 × acetate, at a net charge of −2", "ligand": {"name": "acetate", "as_a_neutral_molecule": "C₂H₄O₂", "SMILES_without_its_movable_protons,_and_with_its_donors_numbered": "[O-:1]C(C)=[O:2]"}, "about": "An equilibrium in water at 25 °C and infinite dilution, of the sort that decides what wet etches, cleans and polishes dissolve and keep in solution. A complex here has one central atom, and is given in its lowest form found, with whatever number of bound waters that has. Ions and ligands are crossed to fill series, so many of these species would really precipitate, polymerise or react further, or form too slowly to be seen, and none of that is considered.", "series": ["Exchange of hydroxide, oxide or water for C₂H₄O₂, to give M(VI) with 1 × acetate, at a net charge of −2", "Exchange of hydroxide, oxide or water for L, with a charge of 0, to give Mo(VI) with 1 × L, at a net charge of −2", "Exchange of hydroxide, oxide or water for C₂H₄O₂, to give Mo(VI) with n × acetate, at a net charge of −2", "Exchange of hydroxide, oxide or water for C₂H₄O₂, to give Mo(VI) with 1 × acetate, at a net charge of q"], "method": {"solvent": "There are two models of the water, both inside a continuum. The fuller one gives each solute 12 explicit outer waters, beyond any that are bound to its centre. The other has no outer waters. The continuum has no hydrogen bonds, and hydrates small or highly charged ions too weakly, so without outer waters a reaction that neutralises charge is often too favourable by many powers of ten.", "structures": "The learned potential OrbMol-v2, with a cheap continuum and corrections from DFT, searched the number of bound waters, the donors, the protons' places, the shape and the conformation. The lowest forms were then relaxed in B3LYP-D4 by PySCF, in C-PCM water with SMD's radii, with def2-SVP on H to F, def2-TZVP on heavier atoms (less the main groups' f functions), and diffuse functions on N, chalcogens and halogens. They were ranked by their free energy in ωB97M-V, the main method, less 8 kJ/mol for each bound water, which is our estimate of its gain from outer waters. The lowest was given outer waters, as were any close second and any likely form with one or two more bound waters, which may last only among outer ones. The lowest of those was then taken, by that method and the potential's vibrations, or by DFT's own where those were in doubt. It's used in every method. The model with no outer waters uses the form from which that cluster was begun, which needn't be its own lowest. Except under its clusters, a species is described below as it is with no outer waters.", "outer_waters": "The learned potential searched about 250 arrangements of the outer waters on that form, and B3LYP-D4 relaxed the whole of the likeliest cluster in which the solute keeps its protons and ligands. Its vibrations are from one-sided differences of DFT's forces, less the potential's estimate of their anharmonic error. A solute X has the chemical potential of X(H₂O)₁₂, less that of (H₂O)₁₂ at a twelfth of the liquid's concentration. One minimum so stands for the liquid's many arrangements. Bound waters may come off as it relaxes, which leaves more than 12 outer ones, and those further ones are subtracted at water's own chemical potential. The solute's conformation isn't searched again among the waters, so it may keep an inner hydrogen bond that they would really open. A free ligand, or an ion with only water's ligands, usually has the mean of two or three independent searches. Any CCSD(T) value with outer waters is ωB97M-V's, plus what CCSD(T) changes in the reaction without them, in which each proton is for this counted as H₃O⁺ less H₂O. There is none if a species has another form among the waters.", "free_energies": "All methods share the terms for nuclear motion: a rigid rotor with B3LYP-D4's unscaled harmonic vibrations, from differences of its forces, with Grimme's free-rotor entropy for modes under about 100 cm⁻¹. Small imaginary wavenumbers, which waters' nearly free turns often give, count as real. The terms include the spin's multiplicity and the symmetry number, which for a complex and its clusters is that of its donors on the nearest ideal polyhedron, halved if it's chiral and its ligand isn't. A linear complex has the whole molecule's, if that is larger. Other forms, conformers and orbital degeneracy aren't counted. Solutes are at 1 mol/L, and water is the pure liquid.", "stand_ins": "So it searched again, with a closed-shell element standing in for the centre, for the forms and outer waters of [MoO₄]²⁻, and for the forms and outer waters of [MoO₃(C₂H₃O₂)(OH)]²⁻. DFT relaxed both results with the real element, and the second was taken if it was clearly lower or a new form.", "energies": "Final energies are single points by PySCF, in the def2-TZVPD basis with density fitting, in SMD's continuum of water at 25 °C, with SMD18's radii for Br and I and at least 2 Å for each metal. Elements past Kr have def2's scalar-relativistic core potentials, and there is no other relativity, no spin–orbit coupling and no counterpoise correction. The second continuum is C-PCM, with 1.2 times the van der Waals radii (1.32 Å for H, and at least 2.4 Å for metals) and no surface tensions. The values in a vacuum are on the same structures. There most ions with two or more negative charges don't bind their last electrons, which only the basis holds in. CCSD(T) is a composite estimate of its basis limit in a vacuum, with ωB97M-V's solvation energy added: Hartree–Fock in quadruple zeta, MP2's correlation extrapolated from triple and quadruple zeta (both by PySCF), and Psi4's DLPNO-CCSD(T) less its local MP2 in triple zeta, with its normal cut-offs, but for a tight one on pairs and looser ones on triples. The bases are jun-cc-pV(n+d)Z for H, B to F and Al to Cl, cc-pwCVnZ for the d block, and aug-cc-pwCVnZ less its highest diffuse shell for the heavier p block, with core potentials from Cu on. The d block's outer cores and the heavier p block's d shells are correlated, and other cores are frozen. On 14 small reactions of ours, the local approximation was 0.014 eV (0.6% of their mean size) from canonical CCSD(T) on average, and at most 0.04 eV (3%), and bound every complex a little too weakly. The local approximation can err more for a metal's oxo ions than for other species. On seven such reactions it was within 0.04 eV of canonical CCSD(T) for four, and off by 1.0, 2.2 and 2.3 powers of ten for the rest, the last being for HMnO₄'s pKa with no outer waters, which it puts at −2.0 against the canonical −4.3 (about 50% off).", "water": "With outer waters, a water molecule's chemical potential is the step from (H₂O)₁₂ to (H₂O)₁₃, by the means of about 16 searches of each. Without them, it's that of one molecule in the continuum, at 55.34 mol/L.", "properties": "Charges, spins and Wiberg's bond orders are of ωB97M-V's orbitals in SMD, in intrinsic atomic orbitals that are built on the free atoms' Hartree–Fock orbitals. The frontier levels are that calculation's too, where the lowest empty one is often a diffuse state, and the dipole is about the centre of mass.", "tests": "Of 464 species that were searched again with twice the starts, 13 came out over 14 kJ/mol lower with outer waters, which is 2.5 powers of ten in a constant, and 13 as much higher. The largest fall was 25 kJ/mol. Of 925 searches of outer waters on ions that had several, 1 ended over 25 kJ/mol above their middle one, or the lower of two. Such a stray is left out, but wouldn't be noticed in a complex with a ligand, which nearly always has only one. In 189 reactions with no outer waters, ωB97M-V/def2-QZVPPD was 2.9 kJ/mol from the main method on average (4.2% of their free energies' mean size). In 189 reactions with no outer waters, ωB97M-V by Psi4 was 0.9 kJ/mol from the main method on average (1.3% of their free energies' mean size).", "runs": "The runs below include those on rival forms, whose warnings needn't apply to the forms that are used."}, "doubts": ["Some of these results are doubtful; see the notes after them."], "results": [{"model": "with 12 outer waters", "equation": "[MoO₄]²⁻ + C₂H₄O₂ ⇌ [MoO₃(C₂H₃O₂)(OH)]²⁻", "known_error": "We found too few measured constants of this sort to check it. As a rough guide, this is the check of our binding constants. Against 553 binding constants that were measured, or follow from measured constants, ωB97M-V's values with 12 outer waters were 2.5 powers of ten off on average (50% of their mean size), with a mean error of +1.8.", "scatter": "Independent searches of one solute's outer waters scatter by about 6 kJ/mol, which here is a standard deviation of about 1.3 in the value.", "log₁₀ K of exchange": {"ωB97M-V": -1.4, "PBE0-D3(BJ)": -3.8, "r²SCAN-D4": -3.1, "CCSD(T)": -1.3}, "agreement": "The 4 methods agree in sign, and span 2.5, or 179% of ωB97M-V's value. They share the structures and the model of the water, whose errors aren't in that spread."}, {"model": "with no outer waters", "equation": "[MoO₄]²⁻ + C₂H₄O₂ ⇌ [MoO₃(C₂H₃O₂)(OH)]²⁻", "known_error": "We found too few measured constants of this sort to check it. As a rough guide, this is the check of our binding constants. Against 553 binding constants that were measured, or follow from measured constants, ωB97M-V's values with no outer waters were 9.3 powers of ten off on average (185% of their mean size), with a mean error of +9.3.", "log₁₀ K of exchange": {"ωB97M-V": -2.5, "PBE0-D3(BJ)": -3.3, "r²SCAN-D4": -2.3, "LC-ωPBE-D3(BJ)": -2.8, "CCSD(T)": -2.4}, "agreement": "The 5 methods agree in sign, and span 1.0, or 40% of ωB97M-V's value. They share the structures and the model of the water, whose errors aren't in that spread.", "in_another_continuum": {"ωB97M-V in C-PCM": -0.5}}], "free_energy's_parts_kJ_per_mol": {"ωB97M-V energy in a vacuum": -171.5, "ωB97M-V SMD solvation": 148.6, "B3LYP-D4 nuclear motion, with spin and symmetry": 36.9, "total with no outer waters": 14.0, "ωB97M-V change to the model with outer waters": -6.1, "total with 12 outer waters": 7.9}, "species": [{"species": "[MoO₄]²⁻", "spin": "singlet", "coordination_number": 4, "shape": "tetrahedral", "bonds_to_the_centre": [{"donor": "O", "B3LYP-D4_lengths_Å": [1.773, 1.773, 1.773, 1.774], "ωB97M-V_bond_orders": [1.31, 1.31, 1.31, 1.31]}], "ωB97M-V_charges_e": {"Mo": 1.81, "O, on average": -0.95}, "ωB97M-V_levels_eV": {"highest filled": -9.638, "lowest empty": 1.028}, "ωB97M-V_dipole_D": 0.01, "ωB97M-V_SMD_solvation_energy_kJ_per_mol": -935.3, "CCSD_T1_diagnostic": 0.0265, "B3LYP-D4_zero_point_energy_kJ_per_mol": 28.4, "B3LYP-D4_symmetric_stretch_of_the_bonds_to_the_centre_cm⁻¹": 895, "symmetry_number": 12, "searched": {"relaxations by the learned potential": 528, "constitutions ranked by DFT": 19, "forms that DFT began to relax": 13}, "its_clusters_with_outer_waters": [{"hydrogen_bonds_given_to_the_outer_waters": 0, "hydrogen_bonds_taken_from_them": 9, "ωB97M-V_charge_on_them_e": -0.6, "B3LYP-D4_bonds_to_the_centre_Å": {"O": [1.754, 1.773, 1.779, 1.782]}, "ωB97M-V_chemical_potential_less_that_with_no_outer_waters_kJ_per_mol": -24.2}, {"hydrogen_bonds_given_to_the_outer_waters": 0, "hydrogen_bonds_taken_from_them": 8, "ωB97M-V_charge_on_them_e": -0.53, "B3LYP-D4_bonds_to_the_centre_Å": {"O": [1.768, 1.772, 1.774, 1.775]}, "ωB97M-V_chemical_potential_less_that_with_no_outer_waters_kJ_per_mol": -25.8}, {"hydrogen_bonds_given_to_the_outer_waters": 0, "hydrogen_bonds_taken_from_them": 9, "ωB97M-V_charge_on_them_e": -0.59, "B3LYP-D4_bonds_to_the_centre_Å": {"O": [1.753, 1.766, 1.784, 1.785]}, "ωB97M-V_chemical_potential_less_that_with_no_outer_waters_kJ_per_mol": -27.0}]}, {"species": "C₂H₄O₂", "spin": "singlet", "the_ligands'_movable_protons_are_on": {"carboxyl O": 1}, "most_positive_proton": {"on": "O", "ωB97M-V_charge_e": 0.427, "B3LYP-D4_bond_length_Å": 0.976}, "ωB97M-V_most_negative_donor's_charge_e": -0.61, "ωB97M-V_levels_eV": {"highest filled": -10.77, "lowest empty": 0.988}, "ωB97M-V_dipole_D": 2.73, "ωB97M-V_SMD_solvation_energy_kJ_per_mol": -27.4, "CCSD_T1_diagnostic": 0.0145, "B3LYP-D4_zero_point_energy_kJ_per_mol": 159.4, "symmetry_number": 1, "searched": {"relaxations by the learned potential": 132, "constitutions ranked by DFT": 1, "forms that DFT began to relax": 3}, "its_clusters_with_outer_waters": [{"hydrogen_bonds_given_to_the_outer_waters": 1, "hydrogen_bonds_taken_from_them": 2, "ωB97M-V_charge_on_them_e": 0.03, "ωB97M-V_chemical_potential_less_that_with_no_outer_waters_kJ_per_mol": 9.3}, {"hydrogen_bonds_given_to_the_outer_waters": 1, "hydrogen_bonds_taken_from_them": 3, "ωB97M-V_charge_on_them_e": -0.03, "ωB97M-V_chemical_potential_less_that_with_no_outer_waters_kJ_per_mol": 13.1}, {"hydrogen_bonds_given_to_the_outer_waters": 1, "hydrogen_bonds_taken_from_them": 2, "ωB97M-V_charge_on_them_e": 0.03, "ωB97M-V_chemical_potential_less_that_with_no_outer_waters_kJ_per_mol": 9.5}]}, {"species": "[MoO₃(C₂H₃O₂)(OH)]²⁻", "spin": "singlet", "coordination_number": 5, "shape": "distorted trigonal bipyramidal", "opposite_each_other": ["O and carboxyl O of C₂H₃O₂"], "bonds_to_the_centre": [{"donor": "carboxyl O of C₂H₃O₂", "B3LYP-D4_lengths_Å": [2.482], "ωB97M-V_bond_orders": [0.15]}, {"donor": "O", "B3LYP-D4_lengths_Å": [1.741, 1.746, 1.746], "ωB97M-V_bond_orders": [1.51, 1.45, 1.45]}, {"donor": "OH", "B3LYP-D4_lengths_Å": [1.955], "ωB97M-V_bond_orders": [0.66]}], "ωB97M-V_charges_e": {"Mo": 1.84, "C₂H₃O₂": -0.86, "O, on average": -0.82, "OH": -0.52}, "most_positive_proton": {"on": "O", "ωB97M-V_charge_e": 0.388, "B3LYP-D4_bond_length_Å": 0.974}, "ωB97M-V_levels_eV": {"highest filled": -9.568, "lowest empty": 0.992}, "ωB97M-V_dipole_D": 2.26, "ωB97M-V_SMD_solvation_energy_kJ_per_mol": -814.2, "CCSD_T1_diagnostic": 0.0234, "B3LYP-D4_zero_point_energy_kJ_per_mol": 189.1, "symmetry_number": 1, "searched": {"relaxations by the learned potential": 1056, "constitutions ranked by DFT": 61, "forms that DFT began to relax": 25}, "other_forms": [{"form": "[MoO₃(C₂H₃O₂)(OH)(H₂O)]²⁻", "spin": "singlet", "shape": "octahedral", "donors": {"carboxyl O of C₂H₃O₂": 1, "O": 3, "OH": 1, "H₂O": 1}, "free_energy_above_it_with_no_outer_waters_kJ_per_mol": {"ωB97M-V": 19.4, "PBE0-D3(BJ)": 21.0, "r²SCAN-D4": 11.6, "LC-ωPBE-D3(BJ)": 23.2}}], "B3LYP-D4_harmonic_wavenumbers_cm⁻¹": "33 55 75 98 129 139 193 238 262 301 329 338 462 476 590 607 663 809 837 850 927 938 1018 1046 1340 1408 1421 1436 1559 3046 3130 3155 3702", "B3LYP-D4_atoms_Å": "Mo 0.000 0.000 0.000; O -1.334 1.753 1.142; C -2.187 1.773 2.092; C -2.479 0.468 2.816; O -2.774 2.822 2.458; H -3.327 0.575 3.505; H -2.680 -0.334 2.093; H -1.587 0.170 3.389; O 0.552 -0.349 1.619; O 0.392 1.756 -0.763; O 1.090 -0.867 -1.045; O -1.569 -0.705 -0.300; H -0.145 2.422 -0.297", "forms_compared_with_outer_waters": {"about": "Each is from its own search, and as DFT left it. Their free energies are by ωB97M-V and the learned potential's vibrations, and are unsure by about 10 kJ/mol. ", "forms": [{"form": "[MoO₃(C₂H₃O₂)(OH)]²⁻", "spin": "singlet", "shape": "trigonal bipyramidal", "donors": {"carboxyl O of C₂H₃O₂": 1, "O": 3, "OH": 1}, "free_energy_kJ_per_mol": 0}, {"form": "[MoO₃(C₂H₃O₂)(OH)(H₂O)]²⁻", "spin": "singlet", "shape": "octahedral", "donors": {"carboxyl O of C₂H₃O₂": 1, "O": 3, "OH": 1, "H₂O": 1}, "free_energy_kJ_per_mol": 9}]}, "its_clusters_with_outer_waters": [{"hydrogen_bonds_given_to_the_outer_waters": 0, "hydrogen_bonds_taken_from_them": 9, "ωB97M-V_charge_on_them_e": -0.52, "B3LYP-D4_bonds_to_the_centre_Å": {"carboxyl O of C₂H₃O₂": [2.683], "O": [1.734, 1.745, 1.753], "OH": [1.916]}, "ωB97M-V_chemical_potential_less_that_with_no_outer_waters_kJ_per_mol": -21.2}], "the_first_cluster's_B3LYP-D4_atoms_Å": "Mo 0.000 0.000 0.000; O -0.331 2.525 0.845; C -0.526 3.531 0.105; C -0.876 4.857 0.741; O -0.481 3.462 -1.167; H -0.590 5.694 0.092; H -1.970 4.887 0.880; H -0.408 4.958 1.730; O 0.869 0.067 1.521; O 0.602 1.132 -1.424; O 0.381 -1.554 -0.668; O -1.726 0.000 0.256; H 0.177 2.057 -1.428; O 2.587 -1.921 -2.332; H 1.824 -1.925 -1.713; H 2.365 -1.179 -2.943; O 1.736 0.307 -3.761; H 1.298 0.654 -2.944; H 2.464 0.925 -3.930; O -2.458 4.937 4.069; H -2.223 5.571 3.375; H -2.309 4.053 3.651; O 3.284 -1.277 1.862; H 2.424 -0.811 1.772; H 3.724 -1.129 0.998; O -3.221 3.063 -1.642; H -2.272 3.317 -1.614; H -3.672 3.779 -2.115; O -2.482 -1.989 3.104; H -2.648 -2.469 3.927; H -1.885 -1.243 3.364; O 4.377 -0.756 -0.673; H 3.790 -1.232 -1.322; H 5.286 -0.982 -0.920; O -3.094 0.314 -2.278; H -3.207 1.283 -2.181; H -2.639 0.066 -1.450; O 3.331 1.850 -0.875; H 3.765 0.972 -0.804; H 2.393 1.633 -1.049; O -0.807 0.096 3.748; H -1.324 0.914 3.562; H -0.153 0.070 3.013; O -2.046 2.463 2.936; H -2.804 2.267 2.339; H -1.306 2.554 2.284; O -3.772 1.751 0.861; H -3.694 2.349 0.089; H -3.095 1.062 0.673"}], "notes_on_the_results": {"doubts": ["[MoO₃(C₂H₃O₂)(OH)]²⁻: Other clusters with outer waters were dropped as DFT relaxed them (in 2 attempts, a ligand came off the centre), so any that lasted may be untypical."]}, "run_times": ["a search by a learned potential (OrbMol-v2, with a cheap continuum), with single points by B3LYP-D4 in C-PCM water in PySCF, 4 runs (3 to 19 atoms): 18 to 206 s each on 8 vCPUs (AMD EPYC).", "relaxation of the likeliest forms by B3LYP-D4 in C-PCM water, in PySCF, 4 runs (3 to 8 atoms): 17 to 63 s each on 4 vCPUs (AMD EPYC).", "a search by a learned potential (OrbMol-v2, with a cheap continuum), with single points and forces by B3LYP-D4 in C-PCM water in PySCF, 3 runs (14 to 19 atoms): 142 to 650 s each on 8 vCPUs (AMD EPYC).", "relaxation of the likeliest forms by B3LYP-D4 in C-PCM water, in PySCF, 8 runs (11 to 19 atoms): 56 to 452 s each on 8 vCPUs (AMD EPYC, Intel Xeon).", "a search by a learned potential (OrbMol-v2, with a cheap continuum and a closed-shell stand-in for the centre), with single points by B3LYP-D4 in C-PCM water in PySCF, 2 runs (11 to 19 atoms): 65 to 237 s each on 8 vCPUs (AMD EPYC).", "a search by a learned potential (OrbMol-v2, with a cheap continuum and a closed-shell stand-in for the centre), with single points and forces by B3LYP-D4 in C-PCM water in PySCF, 3 runs (14 to 19 atoms): 167 to 636 s each on 8 vCPUs (AMD EPYC).", "vibrations by B3LYP-D4 in C-PCM water, in PySCF, 3 runs (3 to 8 atoms): 5 to 63 s each on 4 vCPUs (AMD EPYC).", "def2-TZVPD single points in PySCF, in four functionals in SMD water, and in ωB97M-V also in C-PCM and a vacuum, 10 runs (3 to 16 atoms): 11 to 649 s each on 4 vCPUs (AMD EPYC, Intel Xeon).", "a search for forms with more bound waters by a learned potential (OrbMol-v2, with a cheap continuum), with single points by B3LYP-D4 in C-PCM water in PySCF, 2 runs (11 to 19 atoms): 34 to 48 s each on 8 vCPUs (AMD EPYC).", "a search of outer waters by a learned potential (OrbMol-v2, with a cheap continuum), 8 runs (41 to 52 atoms): 580 to 1,065 s each on 32 vCPUs (AMD EPYC, Intel Xeon).", "relaxation with outer waters by B3LYP-D4 in C-PCM water, in PySCF, 13 runs (41 to 52 atoms): 288 to 1,959 s each on 16 vCPUs (AMD EPYC, Intel Xeon).", "a search of outer waters by a learned potential (OrbMol-v2, with a cheap continuum), with a closed-shell stand-in for the centre, 5 runs (41 to 52 atoms): 423 to 1,481 s each on 32 vCPUs (AMD EPYC, Intel Xeon).", "vibrations with outer waters by B3LYP-D4 in C-PCM water, in PySCF, 8 runs (41 to 49 atoms): 1,165 to 1,839 s each on 32 vCPUs (AMD EPYC, Intel Xeon).", "def2-TZVPD single points in PySCF, in three functionals in SMD water, 4 runs (41 to 49 atoms): 561 to 1,142 s each on 16 vCPUs (AMD EPYC, Intel Xeon).", "def2-TZVPD single points in PySCF, in three functionals in SMD water, 3 runs (44 atoms): 1,020 to 1,484 s each on 8 vCPUs (AMD EPYC, Intel Xeon).", "vibrations by B3LYP-D4 in C-PCM water, in PySCF, 2 runs (13 to 16 atoms): 172 to 344 s each on 16 vCPUs (AMD EPYC).", "def2-TZVPD single points in PySCF, in three functionals in SMD water (52 atoms): 838 s on 32 vCPUs (AMD EPYC)."]}